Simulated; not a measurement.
{"formula": "Mn3Pt4Ga", "space_group": "I4/mmm", "property": "magnetocrystalline anisotropy and orbital moments", "method": {"name": "r²SCAN with spin–orbit coupling, in the projected form, by second variation, summed by tetrahedra", "program": "dft", "known_error": "On 20 ferromagnetic metals in our tests, given their measured structures and orders, it had the measured easy direction for 16 and the anisotropy constant within a factor of two for 10, but another order can reverse its sign. r²SCAN has no unique form for spins that can tilt. On 60 random magnets with small cells, in the DFT code but with smearing, older PAW data and coarser k-meshes, the spin–orbit part in its multicollinear form, which we trust less, differed from the projected form's by a median of 21%, and had the other sign for 6. In the projected form, second variation came within 10% of self-consistent runs for 56 of the 58 of those that had both."}, "notes": ["These values belong to the calculated collinear order, which may well not be the real one, and another order would have others.", "With so heavy an element, second variation can be a third off a self-consistent result.", "The anisotropy is for 0 K, and includes the dipolar energy. We haven't tested the orbital moments against measurements.", "The remaining notes are on the crystal's structure and ground state.", "r²SCAN can give a metal moments that are too large, or that the real one lacks, and can choose the wrong order.", "r²SCAN's large moments on Mn made several metals' volumes over 5% too large in our tests."], "caution": "The crystal's structure or ground state is in some doubt; see the notes after the results.", "values": {"anisotropy_constant_MJ_per_m3": 4.29, "anisotropy_energy_meV_per_magnetic_atom": 1.1, "easy_axis": "[110]", "hard_axis": "[1 −1 0]", "direction_is_clear_of_the_k_point_error": true, "orbital_moments_μB": {"spins along [110]": {"Mn1": 0.028, "Mn2": 0.026}, "spins along c": {"Mn1": 0.038, "Mn2": 0.029}}}, "structure": {"cell": {"a": 4.049, "c": 14.39}, "sites": [["Mn", "2a", 0, 0, 0], ["Mn", "4e", 0, 0, 0.2498], ["Pt", "8g", 0, 0.5, 0.1226], ["Ga", "2b", 0, 0, 0.5]], "relaxed_in": "r²SCAN", "starting_structure": "a calculated one from the Alexandria database"}, "ground_state": {"method": "r²SCAN", "program": "dft", "energy_above_hull_meV_per_atom": 17, "magnetic_order": "antiferromagnetic", "kind_of_order_is_decided_in_this_method": false}, "notes_on_the_results": {"notes": ["In the calculated order, spins are opposed in half of the Mn2–Mn2 pairs at 2.86 Å and in none of the Mn1–Mn2 pairs at 3.60 Å. An element's sites are numbered as they come in the structure. The real crystal's pattern can be another.", "Spin–orbit coupling is added to the collinear state by second variation. In r²SCAN the spin moments within atomic spheres are Mn1 ±4.01, Mn2 ±4.07 μB.", "The easiest direction is [110]. Spins along c cost 1.05 meV per magnetic atom more, and along [1 −1 0], the hardest, 3.01. The barrier between the first two is K = 4.29 MJ/m³, to within about 0.13 from the k-points and how they are summed. The order has less symmetry than the crystal, and this is for the domain whose spins are reversed by the shortest step along [1 −1 1] and kept by that along [111].", "In meV per magnetic atom, the energy along c less that along [110] is made of +1.01 from spin–orbit coupling in second variation with smearing, +0.02 from removing the smearing and +0.03 from the dipolar fields between the atoms (without a sample's shape). Half the change in each element's spin–orbit energy is Mn +0.20, Pt +0.68, Ga +0.02. That splits what two elements cause together equally between them, and would add up to the first part if second order were exact.", "Orbital moments are means over a site's atoms, projected on orthogonalised (Löwdin) atomic orbitals, in second variation, and positive where parallel to the atom's spin.", "The dipolar part is summed over the spin density of the run without spin–orbit coupling. It leaves out each atom's field on itself, taking an atom to be all the points that lie nearest to it.", "In its projected form, r²SCAN sees the spin density only along the direction that is being tested, so a tilt of the spins away from that direction has no exchange field.", "The finest k-mesh has 1,536 points. The directions' energies are summed on it by tetrahedra, which have no smearing but converge more slowly with the k-mesh. The density, the spin and orbital moments and the elements' shares have a Gaussian smearing of 0.1 eV. The PAW data and the cutoff, of 627 eV, are the defaults of the DFT code.", "The remaining notes are on the crystal's structure and ground state.", "The magnetic order is undecided, since the lowest states are too close to rank with confidence.", "In its magnetic order, a distortion strains the crystal by up to 0.4%, which is averaged out in the structure that is given."]}, "run_times": {"this_property": ["r²SCAN single point (16 atoms, 192 k-points, spin-polarised): 23 s on 8 vCPUs (Intel Xeon).", "NumPy and SciPy, dipolar sum over the spin density: 5 s on 8 vCPUs (Intel Xeon).", "r²SCAN single point with force-theorem magnetic anisotropy, continued from the converged state (16 atoms, 192 k-points, 1,536-point k-mesh for the non-self-consistent bands, spin-polarised): 4.1 min on 8 vCPUs (Intel Xeon).", "Together these used 37 vCPU-minutes."]}}